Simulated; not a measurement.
{"formula": "NiIrGa2", "space_group": "P4/mmm", "property": "plasma frequency and Fermi velocity", "method": {"name": "r²SCAN", "program": "The DFT code and BoltzTraP2 26.3.1", "known_error": "In our tests on 28 metals, its plasma frequencies missed the measured ones by 13% in the median and were mostly too high, most of all in the magnets Fe and FeSn, at 1.7 and 2.6 times the measured."}, "notes": ["BoltzTraP2 interpolated the bands from 858 irreducible k-points. The sums over the Fermi surface are at 300 K, without spin–orbit coupling. The plasma frequency is Drude's, unscreened. All electrons are taken to have one mean free path λ, which isn't calculated. Correlations that make electrons heavier are left out."], "values": {"plasma_frequency_eV": 5.28, "rms_fermi_velocity_1e5_m_per_s": 6.53, "resistivity_times_mean_free_path_1e-16_ohm_m2": 11.8, "lowest_plasma_frequency_eV": 5.08, "highest_plasma_frequency_eV": 5.67, "resistivity_times_mean_free_path_along_best_axis_1e-16_ohm_m2": 10.1, "resistivity_times_mean_free_path_along_worst_axis_1e-16_ohm_m2": 12.9}, "structure": {"cell": {"a": 2.932, "c": 6.013}, "sites": [["Ni", "1a", 0, 0, 0], ["Ir", "1b", 0, 0, 0.5], ["Ga", "2h", 0.5, 0.5, 0.2338]], "relaxed_in": "r²SCAN", "starting_structure": "a calculated one from the Alexandria database"}, "ground_state": {"method": "r²SCAN", "program": "dft", "energy_above_hull_meV_per_atom": 55, "magnetic_order": "none"}, "notes_on_the_results": {"notes": ["The plasma frequency is 5.08 eV in the ab plane and 5.67 along c, with a root mean square of 5.28. On their own k-mesh, these sums have 0.32 states per eV and atom at the Fermi level.", "The resistivity times λ is 12.9 × 10⁻¹⁶ Ω m² in the ab plane and 10.1 along c, with a harmonic mean of 11.8."]}, "run_times": {"this_property": ["r²SCAN single point with band energies, 5 runs (4 atoms, 968 k-points): from 11 s (bands at 140 k-points) to 25 s (bands at 320 k-points) on 4 vCPUs (Intel Xeon), summing to 83 s.", "BoltzTraP2, band interpolation and Boltzmann transport, 3 runs (4 atoms, 5 bands): from 12 s (140 irreducible k-points) to 16 s (858 irreducible k-points) on 4 vCPUs (AMD EPYC), summing to 41 s.", "Together these used 8.3 vCPU-minutes."]}}